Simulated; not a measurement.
{"formula": "PbLuCuS3", "space_group": "Cmcm", "property": "refractive index and optical absorption", "method": {"name": "r²SCAN with spin–orbit coupling, by independent particles, with the shift that would give HSE06's gap without the coupling, and without excitons, local fields or phonons", "program": "dft", "known_error": "In our tests it missed 15 measured gaps of compounds of Tl, Pb or Bi by 0.4 eV on average, mostly too low, and eight refractive indices were 4% too high."}, "notes": ["Each transition is smeared by 0.1 eV, which limits how well an onset is placed.", "The remaining notes are on the crystal's structure and ground state.", "r²SCAN puts Cu's and Ag's filled d levels too high, so such a compound's gap is typically 0.6 to 1.1 eV too narrow, and can close.", "With spin–orbit coupling a gap in r²SCAN is usually too narrow, so it needn't be nearer the real one than the gap without."], "structure": {"cell": {"a": 3.87, "b": 12.977, "c": 10.029}, "sites": [["Pb", "4c", 0, 0.2484, 0.25], ["Lu", "4a", 0, 0, 0], ["Cu", "4c", 0, 0.5312, 0.25], ["S", "4c", 0, 0.9256, 0.25], ["S", "8f", 0, 0.3647, 0.5638]], "relaxed_in": "r²SCAN", "starting_structure": "a calculated one from the Open Quantum Materials Database"}, "values": {"refractive_index_at_long_wavelengths": 2.96, "electronic_permittivity": 8.75, "refractive_index_at_589_nm": 3.38, "refractive_index_at_589_nm_by_polarisation": {"along a": 3.48, "along b": 3.37, "along c": 3.28}, "birefringence_at_long_wavelengths": 0.135, "birefringence_at_589_nm": 0.201, "abbe_number": null, "onset_of_direct_absorption_at_1_per_μm_eV": 2.38, "onset_above_band_gap_eV": 0.4, "onset_of_direct_absorption_at_10_per_μm_eV": 2.63, "direct_absorption_at_589_nm_per_μm": 0, "efficiency_of_an_ideal_solar_cell_0.5_μm_thick_by_direct_absorption_percent": 11.5}, "ground_state": {"method": "r²SCAN", "program": "dft", "energy_above_hull_meV_per_atom": 0, "magnetic_order": "none"}, "notes_on_the_results": {"notes": ["Every transition is moved up by 0.67 eV, which without the coupling would make the least direct gap 2.62 eV, as in HSE06. The coupling narrows r²SCAN's least direct gap by 0.24 eV, to 1.72 eV, which the shift makes 2.38 eV. It narrows r²SCAN's band gap by 0.36 eV, and the same change turns the 2.34 eV in HSE06 into 1.98 eV.", "The polarisations' onsets lie close together: their spread, from where one reaches 1 per μm to where all do, is 0.07 eV.", "Up to 9 eV, the mean ε₂, smoothed by 0.1 eV, has peaks of 9.2 at 3.0 eV and 13 at 5.0 eV.", "The mean index rises by 0.6800 from 656 to 486 nm, for an Abbe number of 3.5, which doesn't count, since the crystal absorbs at or near those wavelengths.", "Sunlight (AM1.5G) offers 15.0 mA/cm² above the band gap of 1.98 eV, of which a film 500 nm thick on a mirror, with no reflection at its front, absorbs 7.5 by direct transitions. With only the radiative loss of a perfect absorber with that gap, a film's efficiency would be 11.5%. With so indirect a gap a real film also absorbs with a phonon's help, as silicon does, and could be far more efficient.", "Without the coupling, by the same functional and shift, absorption would reach 1 per μm at 2.70 eV, which is 0.36 eV above its band gap of 2.34 eV; the spread between polarisations would be 0.25 eV; the index at 589 nm would be 3.14; a film's efficiency would be 7.6%."]}, "run_times": {"this_property": ["r²SCAN single point, 2 runs (12 atoms): 13 s (48 k-points) and 39 s (160 k-points) on 4 vCPUs (Intel Xeon).", "HSE06 single point with band energies (12 atoms, 48 k-points, bands at 2 k-points): 26 s on 16 vCPUs (Intel Xeon).", "r²SCAN+SOC single point with band energies (12 atoms, 48 k-points, with a search for the band edges over many further k-points): 12 s on 16 vCPUs (AMD EPYC).", "r²SCAN+SOC single point with independent-particle optics (12 atoms, 96 k-points, 2,592-point k-mesh for the optics, 270 bands): 7.3 min on 16 vCPUs (AMD EPYC).", "r²SCAN single point with independent-particle optics (12 atoms, 96 k-points, 2,592-point k-mesh for the optics, 135 bands): 2.6 min on 16 vCPUs (Intel Xeon).", "r²SCAN single point with independent-particle optics (12 atoms, 80 k-points, 40-point k-mesh for the optics, 135 bands, k·p interpolation between the k-points): 3.0 min on 4 vCPUs (Intel Xeon).", "Together these used 3.1 vCPU-hours."]}}